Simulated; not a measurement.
{"formula": "Ni3Rh3S8", "space_group": "R-3m", "property": "magnetic moments under pressure", "method": {"name": "r²SCAN, from cells of slightly less and more volume with the shape and atoms relaxed, at 0 K", "program": "dft", "known_error": "In our tests of r²SCAN on three strongly magnetic metals, the net moment's fall with pressure was within 12% of the measured one in two of them, but three times too small in YFe₂, and in 29 crystals whose d ln m/d ln V was 1 or more, another meta-GGA found no magnetic order in half, and typically differed by a factor of two in the rest."}, "notes": ["The remaining notes are on the crystal's structure and ground state.", "Without a U, r²SCAN can turn an insulating sulfide or selenide with moments into a metal, as r²SCAN did GaV₄S₈ in our tests, though most such metals had no gap in HSE06 either."], "caution": "The crystal's structure or ground state is in some doubt; see the notes after the results.", "values": {"log_moment_slope_with_log_volume": 21.3, "hydrostatic_bulk_modulus_GPa": 80.9}, "structure": {"cell": {"a": 6.834, "c": 16.586}, "sites": [["Ni", "3a", 0, 0, 0], ["Ni", "6c", 0, 0, 0.3758], ["Rh", "9d", 0.5, 0, 0.5], ["S", "6c", 0, 0, 0.2438], ["S", "18h", 0.1579, 0.8421, 0.0837]], "relaxed_in": "r²SCAN", "starting_structure": "a calculated one from the Alexandria database"}, "ground_state": {"method": "r²SCAN", "program": "dft", "energy_above_hull_meV_per_atom": 0, "magnetic_order": "antiferromagnetic"}, "notes_on_the_results": {"notes": ["With 2% less and more volume (steps of 0.02 in ln V), and the shape and atoms relaxed, in the same magnetic order, the pressure changes by +1.79 and −1.44 GPa, which is a bulk modulus of 80.9 GPa. Each 1% of volume changes a by 0.30% and c by 0.40%.", "The integral of the spin density's size, which is 0.17 μB per atom, changes by −49.87% when squeezed and by +35.34% when stretched, so d ln m/d ln V is 21.30.", "The remaining notes are on the crystal's structure and ground state.", "DFT often gives a metal weak moments that the real one lacks, so this one's may not be real."]}, "run_times": {"this_property": ["r²SCAN relaxation in a fixed cell, 9 runs (28 atoms, 242 k-points, spin-polarised): from 53 s (2 steps) to 2.0 min (4 steps) on 16 vCPUs (AMD EPYC), summing to 13 min."]}}